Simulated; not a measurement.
{"material": "HfSe₂ on Mo₀.₅W₀.₅Te₂", "family": "stacked monolayers of transition-metal dichalcogenides", "design": {"first": "Mo0.5W0.5Te2", "second": "HfSe2"}, "what": "The band offsets of one monolayer on another. The barrier for an electron is the second sheet's conduction edge less the first's, and for a hole the first's valence edge less the second's. Where a sheet's two faces are of different elements, the one named last faces the other sheet. A polar sheet's free structure may be given either way up. No sheet's stability was tested. Structures are Cartesian, in Å.", "method": "Each free sheet is relaxed in r²SCAN+rVV10 within its structure type, after a rough relaxation in PBEsol. Its band edges against the vacuum are HSE06's, with r²SCAN's shift by spin–orbit coupling. A slightly strained common cell, relaxed in r²SCAN+rVV10, adds the dipole that joining makes. It stands for a twisted or incommensurate stack, on which the spacing and binding depend. The sheets' mixing of states and screening of each other are left out, as are excitons, and an alloy is one ordered cell. All is in VASP, without spin polarisation.", "check_against_measurements": {"summary": "Five measured barriers for electrons, all between dichalcogenides of Mo, W or Pt, were missed by 0.07 eV on average, and the difference between two that share a sheet by 0.13 eV, against 0.29 for predicting no change. Three are differences of excitons' energies that neglect their binding, so are probably too small (Baranowski 2017, Catanzaro 2023, Zhao 2024), one is converted from a valence offset (Li 2021, with Goryca 2019's gaps), and the only one from tunnelling spectra was missed by 0.26 eV (Zhang 2025). No polar sheet, no sheet of Zr, Hf or Pd, and no gap or binding energy was checked.", "properties": {"barrier for electrons": {"bar": "missed, with only five measured junctions and four independent changes, where it asks for six of each (their error in a change was 0.13 eV, against 0.29 for predicting none)", "least_change_taken_as_resolved": "0.3 eV"}}, "failed": {"barrier for holes": "an error in a change of 1.12 eV, against a bar of 0.35 and 1.07 for predicting no change, mostly through three doubtful measurements among nine"}}, "warnings": ["The telluride alloy is in its prismatic form. Grown crystals with over about 8% of W are distorted semimetals instead (Rhodes et al., arXiv:1610.02480)."], "first": {"name": "Mo0.5W0.5Te2", "formula": "MoWTe4", "structure_type": "trigonal prisms, with the metals ordered in a 2×2 cell", "edges_against_the_facing_vacuum_eV": {"r2SCAN": {"valence": -4.936, "conduction": -3.776}, "HSE06": {"valence": -5.115, "conduction": -3.632}, "HSE06_with_spin_orbit_shift": {"valence": -4.917, "conduction": -3.631}}, "edges_in_this_cell's_zone": ["K", "K"], "gap_eV": 1.286, "least_direct_gap_eV": 1.286, "vacuum_rise_from_far_to_facing_side_eV": 0.0, "before_relaxing": {"symbols": ["Te", "Mo", "Te", "Te", "Mo", "Te", "Te", "W", "Te", "Te", "W", "Te"], "cell": [[7.1788, 0.0, 0.0], [-3.5894, 6.217023, 0.0], [0.0, 0.0, 17.58497]], "positions": [[0.0, 2.072341, 7.0], [0.0, 0.0, 8.792485], [0.0, 2.072341, 10.58497], [-1.7947, 5.180853, 7.0], [-1.7947, 3.108512, 8.792485], [-1.7947, 5.180853, 10.58497], [3.5894, 2.072341, 7.0], [3.5894, 0.0, 8.792485], [3.5894, 2.072341, 10.58497], [1.7947, 5.180853, 7.0], [1.7947, 3.108512, 8.792485], [1.7947, 5.180853, 10.58497]]}, "relaxed": {"symbols": ["Te", "Mo", "Te", "Te", "Mo", "Te", "Te", "W", "Te", "Te", "W", "Te"], "cell": [[7.086138, -5.8e-05, 0.0], [-3.543119, 6.136863, 0.0], [0.0, 0.0, 17.595592]], "positions": [[-0.000896, 2.045103, 7.0], [0.002971, 0.001715, 8.797796], [-0.000896, 2.045103, 10.595592], [-1.772456, 5.113535, 7.0], [-1.768588, 3.070147, 8.797796], [-1.772456, 5.113535, 10.595592], [3.544124, 2.046201, 7.002349], [-0.003405, 6.134897, 8.797796], [3.544124, 2.046201, 10.593243], [1.772564, 5.114632, 7.002349], [1.768154, 3.066465, 8.797796], [1.772564, 5.114632, 10.593243]]}}, "second": {"name": "HfSe2", "formula": "HfSe2", "structure_type": "octahedra, like CdI₂", "edges_against_the_facing_vacuum_eV": {"r2SCAN": {"valence": -5.887, "conduction": -4.928}, "HSE06": {"valence": -6.115, "conduction": -4.794}, "HSE06_with_spin_orbit_shift": {"valence": -5.924, "conduction": -4.792}}, "edges_in_this_cell's_zone": ["Γ", "M"], "gap_eV": 1.132, "least_direct_gap_eV": 2.052, "vacuum_rise_from_far_to_facing_side_eV": -0.0, "before_relaxing": {"symbols": ["Se", "Hf", "Se"], "cell": [[3.861, 0.0, 0.0], [-1.9305, 3.343724, 0.0], [0.0, 0.0, 17.046895]], "positions": [[-0.0, 2.229149, 7.0], [0.0, 0.0, 8.523448], [1.9305, 1.114575, 10.046895]]}, "relaxed": {"symbols": ["Se", "Hf", "Se"], "cell": [[3.752469, 0.0, 0.0], [-1.876235, 3.249734, 0.0], [0.0, 0.0, 17.114778]], "positions": [[-0.0, 2.166489, 7.0], [-0.0, 0.0, 8.557389], [1.876235, 1.083245, 10.114778]]}}, "alignment": "type II, with electrons in HfSe₂ and holes in Mo₀.₅W₀.₅Te₂, 0.26 eV apart", "barriers_from_first_into_second_eV": {"electron": -1.03, "hole": 0.877}, "stack": {"principal_strains": [[-0.0224, -0.0224], [0.024, 0.024]], "spacing_A": 3.655, "rigid_binding_meV_per_A2": 15.52, "rise_of_second_sheet_by_the_dipole_eV": 0.131, "before_relaxing": {"symbols": ["Te", "Mo", "Te", "Te", "Mo", "Te", "Te", "W", "Te", "Te", "W", "Te", "Te", "Mo", "Te", "Te", "Mo", "Te", "Te", "W", "Te", "Te", "W", "Te", "Te", "Mo", "Te", "Te", "Mo", "Te", "Te", "W", "Te", "Te", "W", "Te", "Te", "Mo", "Te", "Te", "Mo", "Te", "Te", "W", "Te", "Te", "W", "Te", "Se", "Hf", "Se", "Se", "Hf", "Se", "Se", "Hf", "Se", "Se", "Hf", "Se", "Se", "Hf", "Se", "Se", "Hf", "Se", "Se", "Hf", "Se", "Se", "Hf", "Se", "Se", "Hf", "Se", "Se", "Hf", "Se", "Se", "Hf", "Se", "Se", "Hf", "Se", "Se", "Hf", "Se"], "cell": [[13.854723, 0.0, 0.0], [-6.927464, 11.998603, 0.0], [0.0, 0.0, 24.13937]], "positions": [[-0.000877, 1.99927, 7.0], [0.002904, 0.001677, 8.797796], [-0.000877, 1.99927, 10.595592], [-1.732743, 4.998922, 7.0], [-1.728961, 3.001328, 8.797796], [-1.732743, 4.998922, 10.595592], [3.464711, 2.000372, 7.002349], [-0.003331, 5.997408, 8.797796], [3.464711, 2.000372, 10.593243], [1.732845, 5.000022, 7.002349], [1.728534, 2.997757, 8.797796], [1.732845, 5.000022, 10.593243], [-3.464609, 7.998572, 7.0], [-3.460828, 6.000978, 8.797796], [-3.464609, 7.998572, 10.595592], [-5.196476, 10.998223, 7.0], [-5.192693, 9.000629, 8.797796], [-5.196476, 10.998223, 10.595592], [0.000979, 7.999674, 7.002349], [-3.467063, 11.99671, 8.797796], [0.000979, 7.999674, 10.593243], [-1.730888, 10.999324, 7.002349], [-1.735198, 8.997058, 8.797796], [-1.730888, 10.999324, 10.593243], [6.926485, 1.99927, 7.0], [6.930266, 0.001677, 8.797796], [6.926485, 1.99927, 10.595592], [5.194618, 4.998922, 7.0], [5.1984, 3.001328, 8.797796], [5.194618, 4.998922, 10.595592], [10.392073, 2.000372, 7.002349], [6.92403, 5.997408, 8.797796], [10.392073, 2.000372, 10.593243], [8.660206, 5.000022, 7.002349], [8.655896, 2.997757, 8.797796], [8.660206, 5.000022, 10.593243], [3.462753, 7.998572, 7.0], [3.466534, 6.000978, 8.797796], [3.462753, 7.998572, 10.595592], [1.730886, 10.998223, 7.0], [1.734668, 9.000629, 8.797796], [1.730886, 10.998223, 10.595592], [6.928341, 7.999674, 7.002349], [3.460298, 11.99671, 8.797796], [6.928341, 7.999674, 10.593243], [5.196474, 10.999324, 7.002349], [5.192164, 8.997058, 8.797796], [5.196474, 10.999324, 10.593243], [7.770183, 6.32313, 17.13937], [8.303038, 8.476725, 15.581981], [6.171547, 7.861412, 14.024592], [8.835962, 2.631252, 17.13937], [9.368818, 4.784847, 15.581981], [7.237327, 4.169534, 14.024592], [2.974277, 10.937978, 17.13937], [10.434597, 1.092969, 15.581981], [8.303106, 0.477656, 14.024592], [4.040057, 7.2461, 17.13937], [4.572913, 9.399695, 15.581981], [2.441421, 8.784382, 14.024592], [5.105836, 3.554222, 17.13937], [5.638692, 5.707817, 15.581981], [3.507201, 5.092504, 14.024592], [-0.755848, 11.860947, 17.13937], [6.704472, 2.015939, 15.581981], [4.57298, 1.400626, 14.024592], [0.309931, 8.169069, 17.13937], [0.842787, 10.322664, 15.581981], [-1.288704, 9.707351, 14.024592], [1.375711, 4.477191, 17.13937], [1.908566, 6.630786, 15.581981], [-0.222925, 6.015473, 14.024592], [2.44149, 0.785313, 17.13937], [2.974346, 2.938908, 15.581981], [0.842855, 2.323595, 14.024592], [-3.420195, 9.092039, 17.13937], [-2.887339, 11.245634, 15.581981], [-5.01883, 10.630321, 14.024592], [-2.354415, 5.400161, 17.13937], [-1.821559, 7.553756, 15.581981], [9.901673, 6.938443, 14.024592], [12.566088, 1.708283, 17.13937], [-0.75578, 3.861878, 15.581981], [10.967452, 3.246565, 14.024592], [6.704403, 10.015008, 17.13937], [0.31, 0.17, 15.581981], [5.105767, 11.55329, 14.024592]]}, "relaxed": {"symbols": ["Te", "Mo", "Te", "Te", "Mo", "Te", "Te", "W", "Te", "Te", "W", "Te", "Te", "Mo", "Te", "Te", "Mo", "Te", "Te", "W", "Te", "Te", "W", "Te", "Te", "Mo", "Te", "Te", "Mo", "Te", "Te", "W", "Te", "Te", "W", "Te", "Te", "Mo", "Te", "Te", "Mo", "Te", "Te", "W", "Te", "Te", "W", "Te", "Se", "Hf", "Se", "Se", "Hf", "Se", "Se", "Hf", "Se", "Se", "Hf", "Se", "Se", "Hf", "Se", "Se", "Hf", "Se", "Se", "Hf", "Se", "Se", "Hf", "Se", "Se", "Hf", "Se", "Se", "Hf", "Se", "Se", "Hf", "Se", "Se", "Hf", "Se", "Se", "Hf", "Se"], "cell": [[13.854723, 0.0, 0.0], [-6.927464, 11.998603, 0.0], [0.0, 0.0, 24.35467]], "positions": [[-0.003676, 1.999405, 7.001489], [0.001296, 0.002217, 8.826074], [-0.009152, 1.996345, 10.657343], [-1.734638, 4.998504, 7.003934], [-1.732201, 3.002129, 8.832335], [-1.736424, 4.998702, 10.668628], [3.466636, 2.002738, 7.004943], [-0.003779, 5.997953, 8.835601], [3.461588, 2.003784, 10.65975], [1.734282, 5.001669, 7.006492], [1.726513, 2.998665, 8.83223], [1.731897, 4.999986, 10.666307], [-3.464968, 7.997556, 7.00253], [-3.460377, 6.002462, 8.83381], [-3.463789, 8.003658, 10.661826], [-5.197765, 10.997773, 7.0], [-5.190502, 9.001793, 8.827559], [-5.199915, 11.000705, 10.649899], [0.003426, 8.000606, 7.006829], [-3.46585, 11.999237, 8.829933], [0.004235, 8.001492, 10.667658], [-1.7279, 11.000906, 7.005215], [-1.732613, 8.999297, 8.833495], [-1.729722, 11.004699, 10.661367], [6.924633, 1.99832, 7.003735], [6.931384, 0.002467, 8.834226], [6.923957, 1.998408, 10.66791], [5.192736, 4.99745, 7.00336], [5.198452, 3.001409, 8.834076], [5.194723, 4.997785, 10.666526], [10.393222, 2.001731, 7.005221], [6.925573, 5.99616, 8.832339], [10.392037, 1.997425, 10.661083], [8.6628, 5.001011, 7.005818], [8.655413, 2.998069, 8.834344], [8.664781, 5.002752, 10.663684], [3.460272, 7.996231, 7.002789], [3.466816, 5.998552, 8.834134], [3.465204, 7.993248, 10.663846], [1.72847, 10.99642, 7.003207], [1.73592, 8.998952, 8.834319], [1.730682, 10.993217, 10.66563], [6.931029, 7.999887, 7.003343], [3.459293, 11.995672, 8.830888], [6.93566, 8.001687, 10.652566], [5.197626, 10.999894, 7.002803], [5.193271, 8.994267, 8.828794], [5.199254, 10.995641, 10.649567], [7.769222, 6.32259, 17.354428], [8.303625, 8.476561, 15.836412], [6.16544, 7.860348, 14.32253], [8.83629, 2.631457, 17.353949], [9.368686, 4.785356, 15.836249], [7.235325, 4.168579, 14.311945], [2.97216, 10.937713, 17.353553], [10.434275, 1.093252, 15.836362], [8.302613, 0.480458, 14.31356], [4.038334, 7.247469, 17.354112], [4.572276, 9.398898, 15.836048], [2.437122, 8.787801, 14.31404], [5.105347, 3.554113, 17.354074], [5.638094, 5.707009, 15.836379], [3.506999, 5.09366, 14.313192], [-0.755463, 11.859611, 17.354401], [6.704785, 2.015599, 15.836787], [4.576702, 1.398085, 14.316313], [0.309589, 8.168123, 17.354049], [0.842952, 10.322076, 15.835075], [-1.289341, 9.702135, 14.313644], [1.376662, 4.478965, 17.354264], [1.908098, 6.630624, 15.833924], [-0.221523, 6.015344, 14.309246], [2.44209, 0.786405, 17.354072], [2.97383, 2.939047, 15.835782], [0.848711, 2.325609, 14.319851], [-3.41899, 9.090057, 17.35467], [-2.886553, 11.245448, 15.836336], [-5.017256, 10.626547, 14.326438], [-2.352673, 5.39911, 17.354328], [-1.820977, 7.55367, 15.834345], [-3.95572, 6.932991, 14.317413], [12.56617, 1.708853, 17.354092], [-0.756238, 3.862868, 15.834917], [10.969784, 3.249744, 14.315026], [6.703733, 10.014995, 17.353833], [0.309688, 0.170393, 15.836318], [5.104672, 11.557571, 14.324975]]}}, "run_times": ["r²SCAN+rVV10 relaxation of a free sheet in VASP, on 5×5 k-points (12 atoms): 1,898 s on 16 vCPUs (Intel Xeon).", "r²SCAN and HSE06 bands of a free sheet in VASP, on 6×6 k-points (12 atoms): 557 s on 60 vCPUs (Intel Xeon).", "r²SCAN bands of a free sheet with spin–orbit coupling in VASP, on 6×6 k-points (12 atoms): 683 s on 60 vCPUs (Intel Xeon).", "r²SCAN+rVV10 relaxation of a free sheet in VASP, on 9×9 k-points (3 atoms): 416 s on 16 vCPUs (AMD EPYC).", "r²SCAN and HSE06 bands of a free sheet in VASP, on 12×12 k-points (3 atoms): 106 s on 16 vCPUs (Intel Xeon).", "r²SCAN bands of a free sheet with spin–orbit coupling in VASP, on 24×24 k-points (3 atoms): 241 s on 16 vCPUs (AMD EPYC).", "r²SCAN+rVV10 search for the stack's spacing in VASP, on 2×2 k-points (87 atoms): 2,568 s on 60 vCPUs (AMD EPYC).", "r²SCAN+rVV10 relaxation of the stack in VASP, on 2×2 k-points (87 atoms): 2,421 s on 60 vCPUs (AMD EPYC).", "r²SCAN+rVV10 energy and dipole of the stack in VASP, on 2×2 k-points (87 atoms): 1,241 s on 60 vCPUs (AMD EPYC).", "r²SCAN+rVV10 energy and dipole of the stack's lower sheet in VASP, on 2×2 k-points (48 atoms): 828 s on 60 vCPUs (AMD EPYC).", "r²SCAN+rVV10 energy and dipole of the stack's upper sheet in VASP, on 2×2 k-points (39 atoms): 3,813 s on 60 vCPUs (AMD EPYC)."]}